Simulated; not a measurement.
{"formula": "Mn3OF8", "space_group": "Cc", "property": "effective masses", "method": {"name": "r²SCAN+U without spin–orbit coupling or phonons, as the bare bands' conductivity masses, averaged over each edge's carriers at 300 K", "program": "The DFT code and BoltzTraP2 26.3.1"}, "notes": ["A carrier's mass is the harmonic mean over directions.", "The distance to the next band is the least at one k-point, among the states within 0.1 eV of the edge.", "A density-of-states mass is that of one band with both spins which would hold as many carriers.", "The moments are held in their order, which a real crystal may have lost at 300 K. Another order, even of nearly the same energy, can halve or double a heavy mass.", "These masses can depend strongly on the U, and with the same U two codes differed by a quarter in one of our tests. Real carriers in such a crystal may hop as small polarons, which are left out.", "Coordinates of k are in the reciprocal axes of the conventional cell.", "The remaining notes are on the crystal's structure and ground state.", "In our tests on five chlorides and bromides, the gap in r²SCAN with a U was up to 1.5 eV too narrow. We have tested no fluoride, whose gap may be several eV too narrow.", "r²SCAN+U can choose the wrong magnetic order, or give one to a crystal that really has none."], "caution": "Some of these results are doubtful; see the notes after them.", "structure": {"cell": {"a": 8.558, "b": 4.969, "c": 13.345, "beta": 91.76}, "sites": [["Mn", "4a", 0, 0.0183, 0], ["Mn", "4a", 0.1625, 0.4559, 0.1554], ["Mn", "4a", 0.3282, 0.0352, 0.827], ["O", "4a", 0.1532, 0.1726, 0.0783], ["F", "4a", 0.0075, 0.3492, 0.2366], ["F", "4a", 0.0251, 0.3459, 0.5813], ["F", "4a", 0.1537, 0.0985, 0.4113], ["F", "4a", 0.1885, 0.2239, 0.7453], ["F", "4a", 0.3087, 0.2863, 0.2416], ["F", "4a", 0.329, 0.3908, 0.5849], ["F", "4a", 0.3515, 0.3452, 0.9121], ["F", "4a", 0.4646, 0.1476, 0.4077]], "relaxed_in": "r²SCAN+U (U = 1.7 eV on Mn)", "starting_structure": "a calculated one from the Materials Project"}, "values": {"electron_mass_mₑ": 4.2, "electron_masses_by_direction_mₑ": {"at 16° from [10−1]": 2.3, "at 9° from [101]": 6.6, "along b": 7.5}, "electron_density_of_states_mass_mₑ": 3.6, "effective_density_of_conduction_states_at_300_K_per_cm3": 1.7e+20, "conduction_bottom_at": "zone-boundary point k = (1, 0, 0)", "distance_to_the_next_conduction_band_of_its_spin_eV": 0.0, "distance_to_the_conduction_bottom_of_the_other_spin_eV": 1.83, "hole_mass_mₑ": 5.7, "hole_masses_by_direction_mₑ": {"at 22° from [10−1]": 3.5, "at 3° from [101]": 8.0, "along b": 8.8}, "hole_density_of_states_mass_mₑ": 4.5, "effective_density_of_valence_states_at_300_K_per_cm3": 2.4e+20, "valence_top_at": "zone-boundary point k = (0.5, 0.5, 0)", "distance_to_the_next_valence_band_of_its_spin_eV": 0.01, "distance_to_the_valence_top_of_the_other_spin_eV": 1.03}, "ground_state": {"method": "r²SCAN+U", "program": "dft", "energy_above_hull_meV_per_atom": 53, "magnetic_order": "ferromagnetic"}, "notes_on_the_results": {"notes": ["The gap of these bands, 0.99 eV, is well under HSE06's, 2.44, but HSE06 can overstate the gaps of such compounds, so either may be the nearer."], "on_the_method": {"known_error": "We have no test on magnets or on bands as narrow as its electrons' and holes', whose masses depend strongly on the functional and the U, and whose real carriers often hop as small polarons."}}, "run_times": {"this_property": ["r²SCAN+U single point with band energies, 7 runs (24 atoms, 144 k-points, spin-polarised): from 31 s (bands at 1 k-point) to 2.1 min (bands at 320 k-points) on 16 vCPUs (AMD EPYC), summing to 9.5 min.", "BoltzTraP2, band interpolation and Boltzmann transport (24 atoms, 8 bands, 647 irreducible k-points): 31 s on 4 vCPUs (AMD EPYC).", "Together these used 2.6 vCPU-hours."]}}